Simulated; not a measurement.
{"formula": "Mn2CrO4", "space_group": "P-1", "property": "magnetic ground state among collinear orders", "method": {"name": "r²SCAN+U (U = 1.7 eV on Mn and 1 eV on Cr)", "program": "dft", "known_error": "On oxides and halides with a U in our tests, it told rightly whether a magnet has a net moment or is an antiferromagnet in 158 of 184, missed measured ordered moments by 0.3 μB on average, and gave an order to 10 of 11 that really have none. Its competing phases and elements may have used any of our builds. Put on one zero, their energies agreed within 0.13 meV per atom in nine of ten, but about one magnetic run in fifty ended in another state."}, "notes": ["The moments are spins alone, and a site's is that within a sphere whose radius is about 0.4 of its atom's shortest bond.", "A label such as Mn1 counts that element's sites, in the structure's order.", "In our tests on oxides, the gap in r²SCAN with a U missed measured ones by 0.5 eV on average, and was about as often too wide as too narrow."], "caution": "Some of these results are doubtful; see the notes after them.", "values": {"magnetic_order": "ferrimagnetic", "kind_of_order_is_decided_in_this_method": true, "net_moment_μB_per_formula_unit": 0.0, "site_moments_μB": {"Mn1": 3.4, "Mn2": 3.4, "Mn3": 4.01, "Mn4": -3.35, "Mn5": -4.0, "Cr1": -2.44, "Cr2": 2.38, "Cr3": -2.41, "Cr4": 2.44, "O1": -0.04, "O3": -0.03, "O4": 0.08, "O5": -0.06, "O7": 0.06}, "list_of_orders": [{"order": "the ground state's order (spins opposed in all of the Cr4–Mn4 pairs at 2.95 Å, all of the Cr1–Cr2 pairs at 2.98 Å, all of the Cr1–Mn1 pairs at 2.99 Å, all of the Cr2–Mn4 pairs at 2.99 Å and all of the Mn3–Mn4 pairs at 3.45 Å)", "energy_meV_per_magnetic_atom": -26}, {"order": "spins opposed in all of the Cr4–Mn4 pairs at 2.95 Å, none of the Cr1–Cr2 pairs at 2.98 Å, all of the Cr1–Mn1 pairs at 2.99 Å, none of the Cr2–Mn4 pairs at 2.99 Å and half of the Mn3–Mn4 pairs at 3.45 Å", "energy_meV_per_magnetic_atom": -24}, {"order": "spins opposed in all of the Cr4–Mn4 pairs at 2.95 Å, none of the Cr1–Cr2 pairs at 2.98 Å, none of the Cr1–Mn1 pairs at 2.99 Å, none of the Cr2–Mn4 pairs at 2.99 Å and all of the Mn3–Mn4 pairs at 3.45 Å", "energy_meV_per_magnetic_atom": -22}, {"order": "Cr opposed to Mn (spins opposed in all of the Cr4–Mn4 pairs at 2.95 Å, none of the Cr1–Cr2 pairs at 2.98 Å, all of the Cr1–Mn1 pairs at 2.99 Å, all of the Cr2–Mn4 pairs at 2.99 Å and none of the Mn3–Mn4 pairs at 3.45 Å)", "energy_meV_per_magnetic_atom": -10.9}, {"order": "parallel spins", "energy_meV_per_magnetic_atom": 0}]}, "measured": ["Measured on CrMn2O4 (spinel): saturation moment per atom 0.154 μB."], "structure": {"cell": {"a": 5.924, "b": 5.931, "c": 10.344, "alpha": 76.05, "beta": 75.25, "gamma": 61.91}, "sites": [["Mn", "1a", 0, 0, 0], ["Mn", "1b", 0, 0, 0.5], ["Mn", "2i", 0.0625, 0.567, 0.3097], ["Mn", "2i", 0.2686, 0.7326, 0.7498], ["Mn", "2i", 0.4235, 0.9455, 0.1903], ["Cr", "1c", 0, 0.5, 0], ["Cr", "1e", 0.5, 0.5, 0], ["Cr", "1f", 0.5, 0, 0.5], ["Cr", "1h", 0.5, 0.5, 0.5], ["O", "2i", 0.0775, 0.1573, 0.1183], ["O", "2i", 0.1341, 0.6492, 0.102], ["O", "2i", 0.1463, 0.0996, 0.6103], ["O", "2i", 0.1634, 0.6228, 0.6267], ["O", "2i", 0.354, 0.3842, 0.8919], ["O", "2i", 0.361, 0.8572, 0.3974], ["O", "2i", 0.3861, 0.8307, 0.8725], ["O", "2i", 0.4022, 0.3447, 0.3847]], "relaxed_in": "r²SCAN+U (U = 1.7 eV on Mn and 1 eV on Cr)", "starting_structure": "a calculated one from the Materials Project"}, "ground_state": {"method": "r²SCAN+U", "program": "dft", "energy_above_hull_meV_per_atom": 12}, "notes_on_the_results": {"notes": ["By their coarse meshes of k-points, the list's energies can be several meV off.", "Its opposed Mn and Cr moments are equal, as in an antiferromagnet, and it counts as ferrimagnetic only because no symmetry relates their sites. Spins are opposed in all of the Cr4–Mn4 pairs at 2.93 Å and in all of the Cr1–Cr2 pairs at 2.96 Å.", "This is the lowest state found from 92 collinear starts. The list's distances and energies, per Mn or Cr atom, are from rougher runs with fewer k-points, on the structure relaxed from parallel spins. With the two compared states relaxed and with the full k-points, this state lies 29 meV per Mn or Cr atom below parallel spins. The list leaves out further states, from −22 up.", "The electrons with a U may settle in several states, and this is the lowest that a search found in this cell."]}}